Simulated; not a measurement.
{"formula": "La3ZnGaSe7", "space_group": "P6_3", "property": "point defect", "of": {"defect": "Ga on Zn's site"}, "method": {"name": "DD-RSH-CAM supercell at one k-point, with the atoms held where r²SCAN+rVV10 left them after a search in PBEsol, and corrected for its size", "program": "VASP 6.6.1, with our DFT code for the band gap and the permittivities, and pydefect 0.10.1 for the correction"}, "notes": ["Charges from +1 to −1 were calculated, in a supercell of 48 atoms whose images lie 10.6 Å apart. There, at one mean-value k-point, away from Γ, VASP relaxed ten defect structures with PBEsol, and then, with r²SCAN+rVV10, the best at each charge that the defect held. A relaxation stops, often at its first step in the second functional, once it is predicted to gain under 4 meV more in the first or 8 meV in the second, and that gain is counted. One that runs out of steps may have up to 50 meV left. The size correction (after Kumagai and Oba) uses a static permittivity of 15.5 to 16.6 by axis.", "Only the nearest neighbours are listed, so longer bonds may be left out.", "The remaining notes are on the crystal's structure and ground state.", "The gap in r²SCAN+rVV10 is typically 20 to 30% too narrow, by our tests."], "caution": "Some of these results are doubtful; see the notes after them.", "structure": {"cell": {"a": 10.616, "c": 6.366}, "sites": [["La", "6c", 0.1458, 0.3744, 0], ["Zn", "2a", 0, 0, 0.4359], ["Ga", "2b", "1/3", "2/3", 0.5872], ["Se", "2b", "1/3", "2/3", 0.2146], ["Se", "6c", 0.0934, 0.5736, 0.7328], ["Se", "6c", 0.1007, 0.2547, 0.4677]], "relaxed_in": "r²SCAN+rVV10", "starting_structure": "a guess, made by putting other elements into another crystal's structure, and relaxing or resizing it with learned potentials"}, "values": {"host_band_gap_eV": 2.69, "stable_charges": [1, 0, -1], "transition_levels": [{"charges": "+1/0", "above_valence_band_eV": 1.33, "below_conduction_band_eV": 1.36}, {"charges": "0/-1", "above_valence_band_eV": 1.62, "below_conduction_band_eV": 1.07}]}, "ground_state": {"method": "r²SCAN+rVV10", "program": "our DFT code", "energy_above_hull_meV_per_atom": 0, "magnetic_order": "none"}, "notes_on_the_results": {"notes": ["VASP then ran DD-RSH-CAM on three of the defect's structures and on the perfect cell, with the atoms held. Those are the states that were stable in r²SCAN or might become so, and the hybrid hasn't tested any other charge. The valence-band top is the perfect cell's highest level, moved by r²SCAN's step from its k-point to the true top, and the gap of 2.7 eV is DD-RSH-CAM's by our DFT code. DD-RSH-CAM's share of exact exchange falls from 100% at short range to 13% at long range, which is the inverse of the crystal's electronic permittivity, and is half way between at 0.4 Å.", "As the Fermi level rises through the gap, the defect's charge goes from +1 to 0, then −1. (+1/0) lies 1.33 eV above the valence-band top and 1.36 eV below the conduction-band bottom. (0/−1) lies 1.62 eV above the valence-band top and 1.07 eV below the conduction-band bottom.", "Counting from the valence-band top, the study from r²SCAN+rVV10's energies, in HSE06's gap of 2.5 eV, has (+1/0) at 1.05 eV; (0/−1) at 1.31 eV. That puts (+1/0) 1.40 eV and (0/−1) 1.14 eV below HSE06's conduction-band bottom.", "At a charge of +1, it has 3 Se at 2.35 Å, where Zn had 3 Se at 2.37 Å. At a charge of 0, with one unpaired electron and 41% of the atoms' spin on one Ga, it has 3 Se at 2.44 Å and 1 Zn at 2.57 Å, where Zn had 3 Se at 2.37 Å, and lies 0.5 Å off the site. At a charge of −1, it has 1 Zn at 2.37 Å and 3 Se at 2.53 Å, where Zn had 3 Se at 2.37 Å, and lies 0.6 Å off the site.", "Much of the conduction-band bottom lies on La, whose 4f levels r²SCAN+rVV10 misplaces, so the defect's levels are less sure than usual."], "on_the_method": {"known_error": "This sort of defect wasn't checked systematically, but donors' levels deeper than 0.1 eV were 0.4 eV from measured ones on average, and anion vacancies' 0.2 eV."}}, "run_times": {"this_property": ["Our DFT code, r²SCAN DFPT permittivity and Born charges with their ground state (24 atoms, 45 k-points, further k-points of its own for the field's response): 2.9 min on 16 vCPUs (Intel Xeon).", "Our DFT code, RPA@r²SCAN dielectric matrix at one q-point with its ground state (24 atoms, 2 k-points, 2,592 empty bands, 100 eV screening cutoff): 2.5 min on 16 vCPUs (Intel Xeon).", "Our DFT code, DD-RSH-CAM single point (24 atoms, 36 k-points): 7.3 min on 32 vCPUs (Intel Xeon).", "Our DFT code, DD-RSH-CAM's screened stand-in single point with band energies (24 atoms, 36 k-points, bands at 3 k-points): 7.6 min on 32 vCPUs (Intel Xeon).", "Our DFT code, r²SCAN single point (24 atoms, 36 k-points): 31 s on 4 vCPUs (AMD EPYC).", "Our DFT code, r²SCAN single point (24 atoms, 96 k-points): 16 s on 16 vCPUs (AMD EPYC).", "Our DFT code, r²SCAN single point with band energies, 2 runs (24 atoms, 36 k-points): 29 s (bands at 37 k-points) and 53 s (bands at 55 k-points) on 16 vCPUs (AMD EPYC).", "Our DFT code, r²SCAN single point with band energies, 2 runs (24 atoms): 40 s (36 k-points, bands at 6 k-points) and 63 s (45 k-points, bands at 4 k-points) on 4 vCPUs.", "Our DFT code, HSE06 single point with band energies (24 atoms, 36 k-points, bands at 3 k-points): 8.3 min on 32 vCPUs (Intel Xeon).", "Our DFT code, r²SCAN DFPT Γ-point phonons, permittivity and Born charges with their ground state (24 atoms, 45 k-points, further k-points of its own for the field's response): 7.8 min on 16 vCPUs (Intel Xeon).", "pydefect, finite-size charge corrections, 11 runs: 2 to 3 s each on 4 vCPUs (AMD EPYC), summing to 26 s.", "Its runs, timed or not, include those on the perfect crystal, and the semilocal search for the defect's structures."]}}